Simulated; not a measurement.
{"formula": "SrPdP", "space_group": "P2_13", "property": "orbital make-up of the electronic states", "method": {"name": "r²SCAN, with Löwdin's projections of the states", "program": "our DFT code", "known_error": "In our tests on 61 crystals, our DFT code and VASP agreed within 0.05 eV on a centre and 1 point on a share nine times in ten, but another choice of orbitals often changes a share by 10 to 60% of itself, and typically moves a centre by 0.1 eV, or by 0.3 for an early metal's d and 0.7 for a metal's p."}, "notes": ["Our DFT code projects the states on free atoms' orbitals, made orthogonal by Löwdin's method, and our own script averages over energy, so counts and shares are approximate.", "A shell's centre is the mean energy of the middle 80% of its filled states, over all its element's atoms, and its marks are the means around their 10% and 90% points. Its count includes its share of the bonds, so a formally empty shell has one too.", "Energies are from the Fermi level, and states are counted down to −12 eV, or −17 for P 3p. A shell may have gaps between its marks, so its centre is a mean and needn't be a level. Weight in a distant band can pull a mark far out, and the centre too.", "Densities of states are of both spins, and are converged to about 5%, except beside narrow peaks and in dips. Those at the Fermi level are averaged over about 0.1 eV, so beside a steep edge they take in its tail.", "The rest of the states lies in shells that aren't named, such as most elements' outer s, or in no orbital, as between the atoms. Most metals' empty p shells aren't projected on, so their neighbours' counts and shares take in part of that weight.", "The empty d shell of Sr is projected on for the shares, and not for the counts.", "The d shell of Sr is wide enough to take in part of the neighbours' states, so its weight at the Fermi level can be too high."], "caution": "The crystal's structure or ground state is in some doubt; see the notes after the results.", "values": {"filled_shells": {"Pd 4d": {"electrons_per_atom": 9.3, "centre_eV": -3.57, "lower_mark_eV": -5.2, "upper_mark_eV": -1.9}, "P 3p": {"electrons_per_atom": 4.2, "centre_eV": -3.29, "lower_mark_eV": -5.3, "upper_mark_eV": -0.7}}, "states_at_the_fermi_level_per_eV_per_atom": 0.2, "mean_states_per_eV_per_atom_in_ranges_from_the_fermi_level": {"−1.5 to 0 eV": 0.46, "−0.3 to 0 eV": 0.62, "0 to 0.3 eV": 0.15, "0 to 1.5 eV": 0.23}, "shares_at_the_fermi_level_percent": {"P 3p": 37, "Pd 4d": 27, "Sr 4d": 27, "the rest": 10}, "states_at_the_fermi_level_per_eV_per_atom_of_its_element": {"Sr 4d": 0.16, "Pd 4d": 0.16, "P 3p": 0.21}}, "structure": {"cell": {"a": 6.425}, "sites": [["Sr", "4a", 0.1018, 0.1018, 0.1018], ["Pd", "4a", 0.4074, 0.4074, 0.4074], ["P", "4a", 0.8219, 0.8219, 0.8219]], "relaxed_in": "r²SCAN", "starting_structure": "a calculated one from the Alexandria database"}, "ground_state": {"method": "r²SCAN", "program": "our DFT code", "energy_above_hull_meV_per_atom": 17, "magnetic_order": "none"}, "notes_on_the_results": {"notes": ["Within 1.5 eV of the Fermi level the density of states, per eV and atom and averaged over about 0.1 eV, is highest (0.81) at the lower end of that range. Unaveraged, it is under 0.002, as in a gap or a very light band, from about +0.96 to +1.36 eV.", "The remaining notes are on the crystal's structure and ground state.", "The crystal lies 17 meV per atom above another structure of this formula, one built by analogy with a form of SrPdAs, in space group P6_3/mmc."]}, "run_times": {"this_property": ["Our DFT code, r²SCAN single point with density of states, 2 runs (12 atoms, 6×6×6 k-mesh, 10×10×10 k-mesh for the density of states): 16 s each on 16 vCPUs (AMD EPYC).", "Of these, the runs added for the analysis of the shells (methods run: r²SCAN) used 4.3 vCPU-minutes.", "Of these, the runs added for the analysis of the Fermi level (methods run: r²SCAN) used 4.3 vCPU-minutes.", "A calculation may also rest on runs that weren't added for it."]}}